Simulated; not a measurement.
{"formula": "Sc5Te", "space_group": "Cm", "property": "orbital make-up of the electronic states", "method": {"name": "r²SCAN, with Löwdin's projections of the states", "program": "our DFT code", "known_error": "In our tests on 61 crystals, our DFT code and VASP agreed within 0.05 eV on a centre and 1 point on a share nine times in ten, but another choice of orbitals often changes a share by 10 to 60% of itself, and typically moves a centre by 0.1 eV, or by 0.3 for an early metal's d and 0.7 for a metal's p."}, "notes": ["Our DFT code projects the states on free atoms' orbitals, made orthogonal by Löwdin's method, and our own script averages over energy, so counts and shares are approximate.", "A shell's centre is the mean energy of the middle 80% of its filled states, over all its element's atoms, and its marks are the means around their 10% and 90% points. Its count includes its share of the bonds, so a formally empty shell has one too.", "Energies are from the Fermi level, and states are counted down to −17 eV. A shell may have gaps between its marks, so its centre is a mean and needn't be a level. Weight in a distant band can pull a mark far out, and the centre too.", "Densities of states are of both spins, and are converged to about 5%, except beside narrow peaks and in dips. Those at the Fermi level are averaged over about 0.1 eV, so beside a steep edge they take in its tail.", "The rest of the states lies in shells that aren't named, such as most elements' outer s, or in no orbital, as between the atoms. Most metals' empty p shells aren't projected on, so their neighbours' counts and shares take in part of that weight.", "The d shell of Sc is wide enough to take in part of the neighbours' states, so its weight in the filled states and at the Fermi level can be too high.", "These states are calculated without spin–orbit coupling, which would split Te 5p."], "caution": "The crystal's structure or ground state is in some doubt; see the notes after the results.", "structure": {"cell": {"a": 11.429, "b": 3.588, "c": 7.335, "beta": 105.96}, "sites": [["Sc", "2a", 0, 0, 0], ["Sc", "2a", 0.0174, 0, 0.5806], ["Sc", "2a", 0.3132, 0, 0.6755], ["Sc", "2a", 0.3511, 0, 0.2421], ["Sc", "2a", 0.6368, 0, 0.3294], ["Te", "2a", 0.6964, 0, 0.9239]], "relaxed_in": "r²SCAN", "starting_structure": "a calculated one from the Alexandria database"}, "values": {"filled_shells": {"Sc 3d": {"electrons_per_atom": 1.9, "centre_eV": -0.91, "lower_mark_eV": -3.2, "upper_mark_eV": -0.2}, "Te 5s": {"electrons_per_atom": 1.7, "centre_eV": -12.52, "lower_mark_eV": -13.0, "upper_mark_eV": -10.0}, "Te 5p": {"electrons_per_atom": 4.6, "centre_eV": -4.35, "lower_mark_eV": -5.6, "upper_mark_eV": -1.8}}, "states_at_the_fermi_level_per_eV_per_atom": 0.71, "mean_states_per_eV_per_atom_in_ranges_from_the_fermi_level": {"−1.5 to 0 eV": 1.05, "−0.3 to 0 eV": 1.13, "0 to 0.3 eV": 0.86, "0 to 1.5 eV": 1.23}, "shares_at_the_fermi_level_percent": {"Sc 3d": 82, "Te 5p": 1, "the rest": 17}, "states_at_the_fermi_level_per_eV_per_atom_of_its_element": {"Sc 3d": 0.69, "Te 5s": 0.005, "Te 5p": 0.051}}, "ground_state": {"method": "r²SCAN", "program": "our DFT code", "energy_above_hull_meV_per_atom": 123, "magnetic_order": "ferrimagnetic", "kind_of_order_is_decided_in_this_method": false}, "notes_on_the_results": {"notes": ["Within 1.5 eV of the Fermi level the density of states, per eV and atom and averaged over about 0.1 eV, is highest (1.74) at the upper end of that range. Within 1.5 eV of the Fermi level it is lowest (0.71) at the Fermi level.", "The remaining notes are on the crystal's structure and ground state.", "DFT often gives a metal weak moments that the real one lacks, so this one's may not be real."]}, "run_times": {"this_property": ["Our DFT code, r²SCAN single point with density of states, 2 runs (6 atoms, 500 k-points, 3,610-point k-mesh for the density of states, spin-polarised): 2.6 to 4.5 min each on 16 vCPUs."]}}